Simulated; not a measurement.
{"formula": "YAu2Ga2", "space_group": "I4/mmm", "property": "relaxed structure and formation energy", "method": {"name": "r²SCAN", "program": "our DFT code", "known_error": "On alloys and other crystals with few anions or none in our tests, it missed measured formation enthalpies by 0.05 eV per atom and volumes by 1.5% on average. Its competing phases and elements may have used any of our builds. Put on one zero, their energies agreed within 0.13 meV per atom in nine of ten, but about one magnetic run in fifty ended in another state."}, "notes": ["A learned potential took the relaxation's first steps, and DFT finished it. No distortion of lower symmetry was looked for, except any that an order of spins or orbitals brings, so the crystal may be unstable against one.", "The values with spin–orbit coupling rest on a further run, with no atom moved. All the others leave it out. In our tests on six compounds, our DFT code and VASP differed by 0.01 eV per atom on average in the coupling's effect on the formation energy.", "The hull is built from a list of measured and predicted phases of these elements, in the same method. Most of those were relaxed by a learned potential and then loosely by DFT, which in a few left the potential's cell as it was.", "In our tests the cohesive energies of 22 transition metals missed by 0.4 eV per atom on average, and a compound carries its elements' errors in proportion.", "The states at the Fermi level are averaged over about 0.1 eV.", "The formation energy is relative to hcp Y (ferromagnetic in r²SCAN, unlike the real metal; the moments lower that metal by about 40 meV per Y atom), fcc Au and α-Ga."], "values": {"formation_energy_eV_per_atom": -0.638, "energy_above_hull_meV_per_atom": 29, "cohesive_energy_eV_per_atom": 3.97, "band_gap_eV": 0.0, "states_at_fermi_level_per_eV_per_atom": 0.41, "unenhanced_sommerfeld_coefficient_mJ_per_K2_per_mol_of_atoms": 0.97, "density_g_per_cm3": 10.56, "volume_Å3_per_atom": 19.57, "magnetic_order": "none", "formation_energy_with_spin_orbit_eV_per_atom": -0.655, "band_gap_with_spin_orbit_eV": 0.0, "states_at_fermi_level_with_spin_orbit_per_eV_per_atom": 0.41, "dimensions_of_bonding": 3, "is_polar": false, "nearest_neighbours_Å": {"Ga–Ga": 2.4, "Au–Ga": 2.57, "Y–Ga": 3.33}, "neighbours": {"Y": "8 Ga at 3.33 Å and 8 Au at 3.36 Å", "Au": "4 Ga at 2.57 Å, 4 Au at 3.10 Å and 4 Y at 3.36 Å [distorted cuboctahedron]", "Ga": "1 Ga at 2.40 Å, 4 Au at 2.57 Å and 4 Y at 3.33 Å"}, "lowest_mixture_of_other_formulas": [{"formula": "Y2Au3Ga5", "space_group": "Ibam", "share_of_atoms": 0.727, "formation_energy_eV_per_atom": -0.657, "structure_is_from": "OQMD"}, {"formula": "YAu3", "space_group": "Pmmn", "share_of_atoms": 0.218, "formation_energy_eV_per_atom": -0.759, "structure_is_from": "the Materials Project"}, {"formula": "AuGa2", "space_group": "Fm-3m", "share_of_atoms": 0.054, "formation_energy_eV_per_atom": -0.225, "structure_is_from": "the Materials Project"}], "energy_above_that_mixture_meV_per_atom": 17}, "structure": {"cell": {"a": 4.39, "c": 10.156}, "sites": [["Y", "2a", 0, 0, 0], ["Au", "4d", 0, 0.5, 0.25], ["Ga", "4e", 0, 0, 0.3819]], "relaxed_in": "r²SCAN", "before_relaxation": {"source": "a calculated one from the Open Quantum Materials Database", "space_group": "I4/mmm", "cell": {"a": 4.391, "c": 10.394}, "sites": [["Y", "2a", 0, 0, 0], ["Au", "4d", 0, 0.5, 0.25], ["Ga", "4e", 0, 0, 0.3838]]}}, "notes_on_the_results": {"notes": ["The crystal lies 29 meV per atom above another structure of this formula, one from OQMD in space group P4/nmm. That structure has a formation energy of −0.667 eV per atom and 19.5 Å³ per atom, and is listed with 10 atoms in its primitive cell. On its own mesh of k-points, that structure's gap is zero in r²SCAN.", "No lower state came from starting with parallel or opposed spins."]}, "run_times": {"relaxation_and_ground_state": ["The learned potential PET-MAD, first guess at the structure, which DFT may not use (5 atoms): 10 s on 4 vCPUs (AMD EPYC).", "Our DFT code, r²SCAN single point, 11 runs: from 7 s (5 atoms, 392 k-points, light settings) to 32 s (10 atoms, 216 k-points, spin-polarised, light settings) on 4 vCPUs, summing to 2.5 min.", "Our DFT code, r²SCAN single point (10 atoms, 256 k-points, spin-polarised, light settings): 9 s on 16 vCPUs (AMD EPYC).", "Our DFT code, r²SCAN relaxation, 2 runs (5 atoms): 13 s (400 k-points, 5 steps) and 29 s (864 k-points, 6 steps) on 4 vCPUs (Intel Xeon).", "Our DFT code, r²SCAN single point with band energies (5 atoms, 512 k-points, bands at 199 k-points): 19 s on 4 vCPUs (Intel Xeon).", "Our DFT code, r²SCAN single point with density of states (5 atoms, 243 k-points, 1,944-point k-mesh for the density of states): 17 s on 4 vCPUs (Intel Xeon).", "Our DFT code, r²SCAN+SOC single point with density of states (5 atoms, 243 k-points, 1,944-point k-mesh for the density of states): 34 s on 16 vCPUs (Intel Xeon).", "Together these used 27 vCPU-minutes."]}}